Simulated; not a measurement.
{"formula": "Ba8Bi5As", "space_group": "I-4", "property": "relaxed structure and formation energy", "method": {"name": "r²SCAN+rVV10", "program": "our DFT code", "known_error": "On compounds with a large volume per atom in our tests, it missed measured formation enthalpies by 0.06 eV per atom and volumes by 1.7% on average. Its competing phases and elements may have used any of our builds. Put on one zero, their energies agreed within 0.13 meV per atom in nine of ten, but about one magnetic run in fifty ended in another state."}, "notes": ["A learned potential took the relaxation's first steps, and DFT finished it. No distortion of lower symmetry was looked for, except any that an order of spins or orbitals brings, so the crystal may be unstable against one.", "The hull is built from a list of measured and predicted phases of these elements, in the same method. Most of those were relaxed by a learned potential and then loosely by DFT, which in a few left the potential's cell as it was.", "Without spin–orbit coupling, which lowers free atoms of Tl, Pb, Bi and Po, the cohesive energy is too high.", "The states at the Fermi level are averaged over about 0.1 eV.", "A label such as Ba1 counts that element's sites, in the structure's order.", "The formation energy is relative to bcc Ba, rhombohedral Bi and grey As.", "Our list of phases has no other structure of this formula, so none was compared."], "caution": "Some of these results are doubtful; see the notes after them.", "structure": {"cell": {"a": 10.466, "c": 10.507}, "sites": [["Ba", "8g", 0.0709, 0.1895, 0.3005], ["Ba", "8g", 0.0723, 0.3277, 0.9556], ["Bi", "2a", 0, 0, 0], ["Bi", "8g", 0.1224, 0.2501, 0.6285], ["As", "2c", 0, 0.5, 0.25]], "relaxed_in": "r²SCAN+rVV10", "before_relaxation": {"source": "a calculated one from the Alexandria database", "space_group": "I-4", "cell": {"a": 10.603, "c": 10.686}, "sites": [["Ba", "8g", 0.0687, 0.1921, 0.302], ["Ba", "8g", 0.0716, 0.3258, 0.9529], ["Bi", "2a", 0, 0, 0], ["Bi", "8g", 0.1228, 0.2506, 0.6281], ["As", "2c", 0, 0.5, 0.25]]}}, "values": {"formation_energy_eV_per_atom": -1.184, "energy_above_hull_meV_per_atom": 35, "cohesive_energy_eV_per_atom": 3.58, "band_gap_eV": 0.0, "states_at_fermi_level_per_eV_per_atom": 1.0, "unenhanced_sommerfeld_coefficient_mJ_per_K2_per_mol_of_atoms": 2.35, "density_g_per_cm3": 6.4, "volume_Å3_per_atom": 41.11, "magnetic_order": "none", "formation_energy_with_spin_orbit_eV_per_atom": -1.212, "band_gap_with_spin_orbit_eV": 0.0, "states_at_fermi_level_with_spin_orbit_per_eV_per_atom": 0.55, "dimensions_of_bonding": 3, "is_polar": false, "nearest_neighbours_Å": {"Ba–As": 3.38, "Ba–Bi": 3.51}, "neighbours": {"Ba1": "1 As at 3.38 Å, 5 Bi at 3.51 to 3.84 Å and 2 Ba at 3.90 and 4.08 Å", "Ba2": "5 Bi at 3.53 to 3.76 Å, 1 As at 3.66 Å and 3 Ba (1 at 3.90, 1 at 3.91 and 1 at 4.08 Å)", "Bi1": "8 Ba (4 at 3.54 and 4 at 3.80 Å)", "Bi2": "8 Ba at 3.51 to 3.84 Å", "As": "8 Ba (4 at 3.38 and 4 at 3.66 Å)"}, "lowest_mixture_of_other_formulas": [{"formula": "Ba4Bi3", "space_group": "Pbam", "share_of_atoms": 0.8, "formation_energy_eV_per_atom": -1.189, "structure_is_by_analogy": true}, {"formula": "Ba5As4", "space_group": "Cmce", "share_of_atoms": 0.129, "formation_energy_eV_per_atom": -1.375, "structure_is_by_analogy": true}, {"formula": "Ba3BiAs", "space_group": "Pnma", "share_of_atoms": 0.071, "formation_energy_eV_per_atom": -1.274, "structure_is_from": "our own calculations"}], "energy_above_that_mixture_meV_per_atom": 35}, "notes_on_the_results": {"notes": ["The values with spin–orbit coupling rest on a further run, with no atom moved. All the others leave it out. In our tests on six compounds, our DFT code and VASP differed by 0.01 eV per atom on average in the coupling's effect on the formation energy. The coupling's change in the states at the Fermi level is only rough, above all near a band's edge, since its tetrahedra aren't corrected for the bands' curvature.", "The Ba₄Bi₃ in the mixture lies 22 meV per atom below a measured form, which is in space group I-43d (COD 4344123).", "The relaxed crystal is itself among the listed phases, one from Alexandria.", "No lower state came from starting with parallel or opposed spins. The first, coarse run had moments, which died in the relaxation.", "Its Fermi level lies about 0.5 eV below a gap of about 1.1 eV, with 2 holes between them for every 14 atoms.", "Spin–orbit coupling's change in the states at the Fermi level is so large that it may come from a sharp peak in the density of states, and is then unreliable."]}, "run_times": {"relaxation_and_ground_state": ["The learned potential PET-MAD, first guess at the structure, which DFT may not use (14 atoms): 8 s on 4 vCPUs (AMD EPYC).", "Our DFT code, r²SCAN+rVV10 single point (14 atoms, 3×3×3 k-mesh, spin-polarised): 8 s on 16 vCPUs (AMD EPYC).", "Our DFT code, r²SCAN+rVV10 single point, 5 runs (14 atoms, 4×4×4 k-mesh, light settings): from 13 s to 50 s (spin-polarised) on 4 vCPUs, summing to 2.7 min.", "Our DFT code, r²SCAN+rVV10 single point, 4 runs (spin-polarised, light settings): from 4 s to 4 s (both of those: 28 atoms, 32 k-points) on one H100 GPU, summing to 16 s.", "Our DFT code, r²SCAN+rVV10 relaxation, 3 runs (14 atoms): from 16 s (192 k-points, 2 steps) to 29 s (4×4×4 k-mesh, spin-polarised, 5 steps) on 16 vCPUs (AMD EPYC), summing to 71 s.", "Our DFT code, r²SCAN+rVV10 single point with band energies (14 atoms, 96 k-points, bands at 89 k-points): 25 s on 16 vCPUs (AMD EPYC).", "Our DFT code, r²SCAN+rVV10 single point with density of states (14 atoms, 32 k-points, 256-point k-mesh for the density of states): 65 s on 4 vCPUs (Intel Xeon Platinum 8488C).", "Our DFT code, r²SCAN+rVV10+SOC single point with density of states (14 atoms, 32 k-points, 256-point k-mesh for the density of states): 55 s on 16 vCPUs (Intel Xeon).", "Together these used 58 vCPU-minutes and 16 s of an H100."]}}